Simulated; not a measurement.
{"formula": "NiPtBi4", "space_group": "P2_1/c", "property": "electric field gradients and quadrupole couplings", "method": {"name": "r²SCAN+rVV10", "program": "our DFT code", "known_error": "In our tests on 74 crystals, 83 quadrupole couplings of various elements lay typically 10% from the measured ones, and within 25% four times in five, though small ones can be far off."}, "notes": ["The gradients are for atoms at rest. Vzz is the tensor's principal value of largest size. A coupling is the size of eQVzz/h, for the isotope's tabulated quadrupole moment Q (Stone, IAEA, INDC(NDS)-0833, 2021, and for Bi arXiv:2503.19488). A site's number counts its element's sites in the structure's order. The gradients are calculated with harder PAW data than usual, which can change the gradients at elements other than Bi by about a tenth.", "Spin–orbit coupling is left out, which can move the gradients at and beside Pt and Bi. In our tests it moved some heavy elements' by next to nothing, and Bi's in Bi₂Se₃ by over half.", "The gradient at Pt is what is left of large parts that cancel. In our repeats of gradients over 0.3 × 10²¹ V/m² that passed our other checks, our DFT code's and VASP's sizes differed by over a quarter at 3 of 36 sites of Pd and 12 of 55 of Pt.", "The gradient at Ni is less sure than the known error says. In our repeats of gradients over 0.3 × 10²¹ V/m² that passed our other checks, our DFT code's and VASP's sizes differed by over a quarter at 17 of 48 sites of Ni and 12 of 44 of Ir, against 4% of all others."], "caution": "Some of these results are doubtful; see the notes after them.", "values": {"sites": {"Ni": {"Vzz_1e21_V_per_m2": -2.2, "asymmetry": 0.17, "isotope": "61Ni", "quadrupole_coupling_size_MHz": 8.61, "highest_NQR_line_MHz": 4.32}, "Bi1": {"Vzz_1e21_V_per_m2": 13.4, "asymmetry": 0.97, "Vzz_axis": "at 83° to its shortest bond (to Ni)", "isotope": "209Bi", "quadrupole_coupling_size_MHz": 137, "highest_NQR_line_MHz": 20.9}, "Bi2": {"Vzz_1e21_V_per_m2": -14.5, "asymmetry": 0.94, "Vzz_axis": "towards a neighbouring Ni", "isotope": "209Bi", "quadrupole_coupling_size_MHz": 148, "highest_NQR_line_MHz": 22.7}}}, "structure": {"cell": {"a": 6.623, "b": 6.619, "c": 6.617, "beta": 90.59}, "sites": [["Ni", "2a", 0, 0, 0], ["Pt", "2d", 0.5, 0, 0.5], ["Bi", "4e", 0.1251, 0.137, 0.6382], ["Bi", "4e", 0.3591, 0.6265, 0.6252]], "relaxed_in": "r²SCAN+rVV10", "starting_structure": "a calculated one from the Alexandria database"}, "ground_state": {"method": "r²SCAN+rVV10", "program": "our DFT code", "energy_above_hull_meV_per_atom": 27, "magnetic_order": "none"}, "notes_on_the_results": {"notes": ["At Bi2, a coarser mesh of k-points changes the gradient by 6%.", "By Löwdin's projections, Bi1's p orbital along the axis of Vzz holds 0.99 electrons, and the two across it 1.11 each on average; Bi2's p orbital along the axis of Vzz holds 1.13 electrons, and the two across it 1.04 each on average. These counts move charge from anions to cations, so they compare only between sites with like neighbours, and to about 0.03 electron. In our tests an imbalance of under 0.2 electron followed the gradient poorly.", "At Ni and Pt, a coarser mesh of k-points may change the gradient by up to a quarter, or by 0.04 × 10²¹ V/m² where it is small.", "Where the asymmetry is near 1, Vzz's sign and axis say little."]}, "run_times": {"this_property": ["Our DFT code, r²SCAN+rVV10 single point with electric field gradients, 2 runs (12 atoms, 800 eV cutoff): 48 s (320 k-points) and 84 s (640 k-points) on 16 vCPUs (AMD EPYC).", "Our DFT code, r²SCAN+rVV10 single point (12 atoms, 320 k-points): 20 s on 16 vCPUs (AMD EPYC).", "Together these used 41 vCPU-minutes."]}}